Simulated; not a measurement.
{"material": "amorphous Ti₅₁Ba₃₀Ge₁₁Si₈ oxide", "family": "optical oxide films and glasses", "design": {"base": "Ti", "second": "Si", "second_percent": 8, "third": "Ba", "third_percent": 30, "fourth": "Ge", "fourth_percent": 11}, "nominal_atomic_percent": {"Ba": 11.11, "Ge": 4.07, "O": 62.96, "Si": 2.96, "Ti": 18.89}, "method": "One cell of this glass, which learned potentials quenched from the melt and DFT then relaxed. One cell's values scatter about the glass's. Springs kept the hot anions from pairing. So fast a quench leaves more disorder than a real glass has, and the composition may really crystallise or unmix. VASP then calculated the cells in r²SCAN+rVV10 at one k-point, without spin. A cell counts as relaxed if no force is over 0.15 eV/Å. A learned potential proposes how the ions follow a strain or a field, and directions in which it slides are pinned. That can leave one cell's modulus a fifth too high. The moduli are Voigt's averages, an upper bound. Neighbours are counted within 1.32 times the cation's usual distance to its three nearest anions, and their means are over the cations. The mean bond length averages each kind of bond's median. The formation energy is from the elements' crystals and molecules, whose runs had their own cutoff and k-meshes, with no correction. The electrons' responses are plain r²SCAN's. The spectrum is of independent electrons on a finer mesh, with the empty bands raised by HSE06's shift. Tauc's line is fitted where α is 30,000 to 200,000 per cm, and no gap is given where it ends well below the cells' lowest transitions. The index is at 633 nm, from ε∞ in a finite field, with that spectrum's dispersion.", "check_against_measurements": {"summary": "Against measurements on dense films and bulk glasses of oxides and oxynitrides, this method's mean error, and its root-mean-square error in a change, were: density 1% low and 5% (45 cases); Young's modulus 18% low and 21% (29 cases); index 1% high and 3% (34 cases); dielectric constant κ 3% low and 37% (76 cases); Tauc gap 13% low and 23% (31 cases, and 1 with no value). Over amorphous materials of all sorts, they were 1% high and 2% for 50 bond lengths, and 1% high and 13% for 53 coordination numbers. No formation energy or thermal conductivity was compared.", "properties": {"density": {"bar": "met", "least_change_taken_as_resolved": "12%"}, "Young's modulus": {"bar": "missed, with an error in a change of 21% (23% among films), against a bar of 11% and 64% for predicting no change", "least_change_taken_as_resolved": "26%"}, "refractive index": {"bar": "missed, with an error in a change of 4.1% among films, against a bar of 3.5% and 19% for predicting no change", "least_change_taken_as_resolved": "7%"}, "dielectric constant κ": {"bar": "missed, with an error in a change of 37% (45% among films), against a bar of 15% and 90% for predicting no change", "least_change_taken_as_resolved": "57%"}, "Tauc gap": {"bar": "missed, with an error in a change of 23%, against a bar of 9% and 39% for predicting no change", "least_change_taken_as_resolved": "26%"}, "mean bond length": {"bar": "missed, with an error in a change of 2.7% among films, against a bar of 2% and 22% for predicting no change", "least_change_taken_as_resolved": "4%"}, "mean coordination number": {"bar": "missed, with an error in a change of 13% (15% among films), against a bar of 10% and 69% for predicting no change", "least_change_taken_as_resolved": "17%"}}}, "atoms_in_the_cell": {"Ba": 11, "Ge": 4, "O": 63, "Si": 3, "Ti": 19}, "density_g_per_cm3": 4.464, "youngs_modulus_gpa": 81.956, "mean_coordination": 6.135, "mean_bond_length_angstrom": 2.261, "formation_energy_ev_per_atom": -3.179, "static_dielectric_constant": 18.808, "refractive_index": 2.013, "tauc_gap_ev": 4.435, "bulk_modulus_gpa": 71.963, "shear_modulus_gpa": 31.277, "electronic_dielectric_constant": 3.889, "hse06_gap_between_levels_at_gamma_ev": 4.297, "failures": [], "structure_from_the_learned_potential": {"cubic_cell_side_angstrom": 11.233, "positions_angstrom": {"Ba": [[3.048, 10.856, 5.421], [9.146, 1.415, 0.351], [0.622, 5.823, 0.754], [5.329, 2.621, 3.476], [10.04, 8.13, 4.841], [8.619, 8.072, 0.867], [7.695, 7.248, 8.107], [4.759, 6.956, 1.635], [2.742, 6.472, 5.318], [4.062, 3.233, 7.139], [10.982, 0.494, 7.25]], "Ge": [[5.878, 10.216, 1.662], [8.906, 5.004, 3.363], [3.695, 7.635, 9.206], [8.316, 10.935, 3.527]], "O": [[2.968, 8.144, 10.708], [0.79, 0.958, 4.791], [0.638, 7.571, 9.576], [9.62, 0.754, 4.238], [1.253, 4.353, 6.09], [5.434, 9.728, 5.595], [4.734, 4.642, 4.932], [6.322, 8.879, 2.788], [5.183, 0.664, 1.344], [9.674, 6.135, 2.314], [0.012, 4.109, 9.552], [0.919, 1.322, 9.618], [0.129, 6.722, 6.766], [1.065, 3.158, 0.639], [0.082, 1.222, 2.002], [7.165, 0.977, 4.199], [8.752, 2.712, 8.706], [2.643, 1.607, 2.235], [9.834, 10.001, 2.911], [9.298, 4.974, 7.592], [9.194, 0.173, 9.126], [2.482, 7.464, 2.887], [1.321, 9.98, 3.394], [6.621, 10.809, 7.866], [7.602, 3.619, 5.667], [2.656, 0.897, 7.678], [3.518, 1.448, 10.788], [3.304, 5.089, 0.512], [7.9, 9.829, 4.852], [5.14, 7.108, 4.536], [7.164, 5.277, 3.53], [7.596, 10.919, 1.865], [5.192, 1.133, 5.828], [10.399, 2.941, 5.824], [8.236, 1.074, 6.561], [9.567, 6.358, 10.162], [1.458, 9.959, 8.928], [5.192, 3.714, 10.362], [5.312, 8.326, 8.849], [1.967, 10.538, 0.377], [2.792, 3.812, 9.412], [7.437, 4.881, 9.329], [2.874, 2.449, 5.008], [2.695, 7.727, 7.748], [7.933, 9.216, 9.711], [10.381, 9.678, 10.634], [6.275, 5.299, 7.018], [0.694, 8.358, 1.106], [6.824, 5.948, 0.63], [8.865, 3.96, 0.024], [7.476, 7.289, 5.471], [5.956, 9.404, 0.134], [3.913, 9.939, 2.043], [6.589, 2.814, 0.938], [1.003, 3.499, 3.192], [4.248, 5.947, 9.357], [10.066, 9.11, 8.014], [6.368, 2.551, 7.957], [9.854, 5.482, 4.853], [4.26, 10.635, 9.465], [0.877, 9.305, 6.26], [6.668, 0.897, 10.147], [9.006, 3.249, 3.333]], "Si": [[1.227, 2.395, 2.037], [9.398, 9.8, 9.338], [3.852, 4.69, 10.315]], "Ti": [[6.542, 0.067, 5.943], [0.773, 8.259, 7.701], [2.104, 8.985, 2.099], [6.227, 5.601, 5.137], [5.916, 9.973, 9.468], [5.489, 1.88, 11.051], [2.57, 0.195, 9.256], [11.204, 0.043, 3.404], [1.284, 2.984, 10.055], [7.053, 4.425, 11.118], [8.805, 2.382, 5.036], [3.255, 0.329, 1.051], [9.451, 4.728, 9.612], [7.726, 1.249, 8.377], [1.206, 2.856, 4.934], [6.36, 8.506, 4.654], [10.682, 4.975, 6.369], [0.973, 8.984, 10.555], [7.453, 3.952, 7.585]]}}, "structure_relaxed_by_dft": {"cubic_cell_side_angstrom": 11.226, "positions_angstrom": {"Ba": [[3.045, 10.836, 5.409], [9.136, 1.407, 0.35], [0.616, 5.828, 0.757], [5.324, 2.617, 3.464], [10.032, 8.112, 4.841], [8.607, 8.088, 0.879], [7.677, 7.245, 8.098], [4.743, 6.977, 1.58], [2.748, 6.466, 5.318], [4.073, 3.215, 7.116], [10.966, 0.5, 7.232]], "Ge": [[5.854, 10.209, 1.671], [8.913, 4.986, 3.366], [3.688, 7.64, 9.201], [8.324, 10.929, 3.533]], "O": [[2.959, 8.145, 10.712], [0.82, 0.964, 4.774], [0.634, 7.576, 9.566], [9.65, 0.69, 4.335], [1.27, 4.333, 6.11], [5.422, 9.706, 5.598], [4.729, 4.628, 4.927], [6.313, 8.849, 2.781], [5.174, 0.681, 1.327], [9.669, 6.135, 2.321], [0.018, 4.139, 9.511], [0.925, 1.345, 9.598], [0.138, 6.702, 6.763], [1.02, 3.16, 0.631], [0.049, 1.23, 2.029], [7.218, 1.02, 4.197], [8.742, 2.709, 8.704], [2.62, 1.62, 2.209], [9.82, 9.996, 2.892], [9.286, 4.977, 7.591], [9.191, 0.18, 9.12], [2.49, 7.466, 2.879], [1.317, 9.955, 3.397], [6.61, 10.804, 7.857], [7.617, 3.592, 5.686], [2.65, 0.899, 7.65], [3.512, 1.478, 10.777], [3.3, 5.069, 0.512], [7.871, 9.827, 4.854], [5.128, 7.092, 4.531], [7.164, 5.228, 3.54], [7.566, 10.915, 1.879], [5.211, 1.121, 5.792], [10.394, 2.931, 5.84], [8.223, 1.056, 6.571], [9.546, 6.371, 10.17], [1.45, 9.969, 8.922], [5.198, 3.711, 10.345], [5.303, 8.342, 8.843], [1.962, 10.536, 0.383], [2.795, 3.815, 9.385], [7.428, 4.887, 9.323], [2.893, 2.444, 4.978], [2.691, 7.732, 7.738], [7.912, 9.219, 9.702], [10.362, 9.672, 10.629], [6.271, 5.286, 7.011], [0.691, 8.359, 1.099], [6.827, 5.938, 0.646], [8.875, 3.958, 0.015], [7.478, 7.274, 5.453], [5.936, 9.403, 0.133], [3.922, 9.959, 2.049], [6.607, 2.803, 0.923], [0.993, 3.507, 3.201], [4.257, 5.957, 9.365], [10.044, 9.096, 8.008], [6.364, 2.546, 7.966], [9.862, 5.459, 4.861], [4.255, 10.661, 9.472], [0.858, 9.299, 6.25], [6.664, 0.864, 10.144], [9.039, 3.222, 3.334]], "Si": [[1.195, 2.404, 2.037], [9.382, 9.797, 9.33], [3.855, 4.682, 10.3]], "Ti": [[6.551, 0.038, 5.94], [0.763, 8.242, 7.696], [2.101, 8.983, 2.089], [6.223, 5.593, 5.135], [5.916, 9.978, 9.476], [5.493, 1.879, 11.034], [2.564, 0.208, 9.237], [11.201, 0.03, 3.423], [1.277, 3.009, 10.038], [7.057, 4.419, 11.111], [8.798, 2.362, 5.02], [3.249, 0.35, 1.029], [9.446, 4.745, 9.608], [7.712, 1.242, 8.374], [1.222, 2.852, 4.94], [6.348, 8.486, 4.643], [10.684, 4.944, 6.379], [0.961, 8.995, 10.546], [7.456, 3.943, 7.586]]}}, "run_times": ["melt and quench on the learned potential PET-MAD-S 1.6 (with VASP's single points, to correct its pressure), 6 runs (97 to 100 atoms): 4,917 to 11,670 s each on 4 vCPUs (AMD EPYC, Intel Xeon).", "r²SCAN+rVV10 relaxation in VASP, 6 runs (97 to 100 atoms): 699 to 1,421 s each on 16 vCPUs (AMD EPYC, Intel Xeon).", "r²SCAN response to a field in VASP, 4 runs (100 atoms): 1,286 to 3,717 s each on 16 vCPUs (AMD EPYC, Intel Xeon).", "r²SCAN+rVV10 force constants in VASP, 4 runs (100 atoms): 1,467 to 2,074 s each on 16 vCPUs (AMD EPYC, Intel Xeon).", "r²SCAN+rVV10 elastic constants in VASP, 6 runs (97 to 100 atoms): 2,414 to 5,801 s each on 16 vCPUs (AMD EPYC, Intel Xeon).", "HSE06 levels in VASP, 4 runs (100 atoms): 309 to 628 s each on 16 vCPUs (AMD EPYC, Intel Xeon).", "r²SCAN optical spectrum in VASP, 4 runs (100 atoms): 892 to 1,486 s each on 16 vCPUs (AMD EPYC, Intel Xeon)."]}